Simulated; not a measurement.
{"formula": "AgGaAl", "space_group": "I4mm", "property": "optical response and colour of a metal", "method": {"name": "r²SCAN", "program": "dft", "known_error": "In our tests on 21 metals, its reflectance near 633 nm missed the measured one by 4 percentage points in the median, but by 19 to 28 in copper, TiN and AuAl₂, and in an earlier test by 38 in VN."}, "notes": ["The spectrum is that of independent particles, without local fields or spin–orbit coupling. The free electrons' damping isn't calculated, but taken as 0.1 eV. The transitions between bands are smeared by 0.1 eV, and their lifetimes, which would smooth peaks and dips, are left out.", "A reflectance is a flat surface's at normal incidence, and the colour is that of its mirror reflection in daylight. They and ε are means over polarisations. The film is free-standing and has that mean ε, and the sunlight is AM1.5G. The sphere is far smaller than the wavelength, and a value for a range is a mean over photon energy.", "r²SCAN puts the filled d bands of Ag too high, so any transitions from them begin too low, in a true metal by some tenths of an eV.", "The lowest plasmon is taken as the first energy at which ε₁ rises through zero with an ε₂ under 2, or under 5 if that zero is sharp. The strongest peak of energy loss can lie far higher. Over 8 eV ε₁ often grazes zero, so the plasmon can be many eV wide, and another zero could have counted. Its energy hasn't been tested against measurement."], "values": {"unscreened_plasma_energy_of_free_electrons_eV": 9.47, "least_unscreened_plasma_energy_over_polarisations_eV": 8.47, "polarisation_of_plasmon_and_onset": "across c", "lowest_plasmon_eV": 13.69, "interband_onset_eV": null, "reflectance_percent": {"450 nm": 84, "550 nm": 81, "633 nm": 80, "650 nm": 80}, "permittivity_at_633_nm": {"ε1": -31, "ε2": 23}, "interband_ε2": {"0.5 eV": 39, "0.75 eV": 62, "1 eV": 54, "1.25 eV": 40, "1.5 eV": 36, "2 eV": 21, "3 eV": 10, "5 eV": 2.2}, "plasmonic_quality_−ε1/ε2_at_633_nm": 1.4, "colour_CIELAB": {"L*": 92, "a*": 0, "b*": -2, "C*": 2}, "sunlight_absorbed_by_an_opaque_piece_percent": 16, "daylight_through_a_10_nm_film_percent": 14, "width_of_hyperbolic_range_eV": 0.0, "absorption_of_a_small_sphere_in_water_um2_per_um3": {"400 to 700 nm": 5.6, "700 to 1350 nm": 1.7}, "mean_interband_ε2_from_800_to_2500_nm": 48}, "structure": {"cell": {"a": 2.866, "c": 12.296}, "sites": [["Ag", "2a", 0, 0, 0], ["Ga", "2a", 0, 0, 0.3224], ["Al", "2a", 0, 0, 0.6589]], "relaxed_in": "r²SCAN", "starting_structure": "a calculated one from the Alexandria database"}, "ground_state": {"method": "r²SCAN", "program": "dft", "energy_above_hull_meV_per_atom": 94, "magnetic_order": "none"}, "notes_on_the_results": {"notes": ["The free electrons' plasma energy is 9.47 eV (9.9 across c and 8.5 along c). The plasmon is given for light polarised across c, where the crystal conducts best. With the transitions between bands, the lowest plasmon lies at 13.69 eV, where that polarisation's ε₁ rises through zero and ε₂, with the free electrons' part, is 0.66.", "Up to 8 eV, the mean ε₂ of the transitions between bands has a local peak of 76 at 0.8 eV. For light polarised across c, the ε₂ of the transitions between bands is already over 1 at 0.3 eV, the lowest energy that is looked at, so no onset is given. A clear window, in which it stays under 1 just above the plasmon, is looked for only where the plasmon lies under 5 eV.", "At 633 nm, by axis, ε is −43 + 21i across c and −8.3 + 25i along c. Depending on the polarisation, it reflects 88% across c and 64% along c, a contrast of 24 points.", "The absorption of a small sphere of it in water has no strong, clear peak between 0.5 and 5 eV, but rises to 140 μm² per μm³ by 5 eV. The sphere's plasmon needs ε₁ near −3.5 and a small ε₂."]}, "run_times": {"this_property": ["r²SCAN single point with independent-particle optics (3 atoms, 1,125 k-points, 35 bands, k·p interpolation between the k-points): 32 s on 4 vCPUs (AMD EPYC)."]}}